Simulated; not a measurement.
{"formula": "Mn3Cr5O16", "space_group": "Cm", "property": "electric field gradients and quadrupole couplings", "method": {"name": "r²SCAN+U (U = 1.7 eV on Mn and 1 eV on Cr)", "program": "dft", "known_error": "In our tests on 74 crystals, none a known magnet or with a U, 83 quadrupole couplings lay typically 10% from the measured ones, but small ones can be far off, and in four salts with nearly degenerate d orbitals Fe's Mössbauer splittings were mostly 1.6 to 3 times too large."}, "notes": ["The gradients are for atoms at rest. Vzz is the tensor's principal value of largest size. A coupling is the size of eQVzz/h, for the isotope's tabulated quadrupole moment Q (Stone, IAEA, INDC(NDS)-0833, 2021). A site's number counts its element's sites in the structure's order.", "The gradients are those of the magnetic state, whose order, uneven filling of the orbitals or slight distortion can give a site a gradient or an asymmetry that the structure's symmetry forbids. Where it makes a site's atoms differ, the largest is given. An NQR line leaves out the hyperfine field of that order, which would split it.", "The remaining notes are on the crystal's structure and ground state.", "r²SCAN+U can choose the wrong magnetic order, or give one to a crystal that really has none."], "caution": "Some of these results are doubtful; see the notes after them.", "structure": {"cell": {"a": 9.911, "b": 5.704, "c": 8.719, "beta": 90.33}, "sites": [["Mn", "2a", 0, 0, 0], ["Mn", "4b", 0.0867, 0.2535, 0.4974], ["Cr", "2a", 0.336, 0, 0.4886], ["Cr", "2a", 0.5052, 0, 0.7719], ["Cr", "2a", 0.8407, 0, 0.2739], ["Cr", "4b", 0.2522, 0.2473, 0.9918], ["O", "2a", 0.0022, 0, 0.3868], ["O", "2a", 0.1685, 0, 0.1039], ["O", "2a", 0.1688, 0, 0.6025], ["O", "2a", 0.3439, 0, 0.8924], ["O", "2a", 0.5095, 0, 0.3834], ["O", "2a", 0.6518, 0, 0.6236], ["O", "2a", 0.7006, 0, 0.1232], ["O", "2a", 0.84, 0, 0.884], ["O", "4b", 0.0886, 0.2548, 0.8895], ["O", "4b", 0.2579, 0.2517, 0.3886], ["O", "4b", 0.411, 0.2829, 0.125], ["O", "4b", 0.4338, 0.215, 0.6225]], "relaxed_in": "r²SCAN+U (U = 1.7 eV on Mn and 1 eV on Cr)", "starting_structure": "a calculated one from the Materials Project"}, "values": {"sites": {"Mn1": {"Vzz_1e21_V_per_m2": -2.73, "asymmetry": 0.1, "Vzz_axis": "at 22° to its shortest bond (to O)", "isotope": "55Mn", "quadrupole_coupling_size_MHz": 21.8, "highest_NQR_line_MHz": 6.51}, "Mn2": {"Vzz_1e21_V_per_m2": -2.89, "asymmetry": 0.27, "Vzz_axis": "at 23° to its shortest bond (to O)", "isotope": "55Mn", "quadrupole_coupling_size_MHz": 23.0, "highest_NQR_line_MHz": 6.81}, "Cr1": {"Vzz_1e21_V_per_m2": -6.3, "asymmetry": 0.41, "isotope": "53Cr", "quadrupole_coupling_size_MHz": 22.9, "highest_NQR_line_MHz": 11.7}, "Cr2": {"Vzz_1e21_V_per_m2": 3.32, "asymmetry": 0.09, "isotope": "53Cr", "quadrupole_coupling_size_MHz": 12.0, "highest_NQR_line_MHz": 6.03}, "Cr3": {"Vzz_1e21_V_per_m2": 5.01, "asymmetry": 0.37, "isotope": "53Cr", "quadrupole_coupling_size_MHz": 18.2, "highest_NQR_line_MHz": 9.29}, "Cr4": {"Vzz_1e21_V_per_m2": -6.18, "asymmetry": 0.59, "isotope": "53Cr", "quadrupole_coupling_size_MHz": 22.4, "highest_NQR_line_MHz": 11.9}, "O1": {"Vzz_1e21_V_per_m2": -5.05, "asymmetry": 0.34, "isotope": "17O", "quadrupole_coupling_size_MHz": 3.13, "highest_NQR_line_MHz": 0.918}, "O2": {"Vzz_1e21_V_per_m2": 2.74, "asymmetry": 0.74, "isotope": "17O", "quadrupole_coupling_size_MHz": 1.7, "highest_NQR_line_MHz": 0.468}, "O3": {"Vzz_1e21_V_per_m2": -3.45, "asymmetry": 0.68, "isotope": "17O", "quadrupole_coupling_size_MHz": 2.14, "highest_NQR_line_MHz": 0.596}, "O4": {"Vzz_1e21_V_per_m2": -1.82, "asymmetry": 0.94, "isotope": "17O", "quadrupole_coupling_size_MHz": 1.13, "highest_NQR_line_MHz": 0.301}, "O5": {"Vzz_1e21_V_per_m2": -4.05, "asymmetry": 0.45, "isotope": "17O", "quadrupole_coupling_size_MHz": 2.51, "highest_NQR_line_MHz": 0.725}, "O6": {"Vzz_1e21_V_per_m2": -4.54, "asymmetry": 0.45, "isotope": "17O", "quadrupole_coupling_size_MHz": 2.81, "highest_NQR_line_MHz": 0.813}, "O7": {"Vzz_1e21_V_per_m2": -1.38, "asymmetry": 0.15, "isotope": "17O", "quadrupole_coupling_size_MHz": 0.857, "highest_NQR_line_MHz": 0.256}, "O8": {"Vzz_1e21_V_per_m2": 3.88, "asymmetry": 0.85, "isotope": "17O", "quadrupole_coupling_size_MHz": 2.4, "highest_NQR_line_MHz": 0.651}, "O9": {"Vzz_1e21_V_per_m2": -2.13, "asymmetry": 0.76, "isotope": "17O", "quadrupole_coupling_size_MHz": 1.32, "highest_NQR_line_MHz": 0.363}, "O10": {"Vzz_1e21_V_per_m2": -3.2, "asymmetry": 0.77, "isotope": "17O", "quadrupole_coupling_size_MHz": 1.98, "highest_NQR_line_MHz": 0.545}, "O11": {"Vzz_1e21_V_per_m2": 3.8, "asymmetry": 0.78, "isotope": "17O", "quadrupole_coupling_size_MHz": 2.35, "highest_NQR_line_MHz": 0.645}, "O12": {"Vzz_1e21_V_per_m2": 4.23, "asymmetry": 0.73, "isotope": "17O", "quadrupole_coupling_size_MHz": 2.62, "highest_NQR_line_MHz": 0.725}}}, "ground_state": {"method": "r²SCAN+U", "program": "dft", "energy_above_hull_meV_per_atom": 102, "magnetic_order": "ferromagnetic"}, "notes_on_the_results": {"notes": ["By Löwdin's projections, Mn1's d orbitals hold 4.98 electrons, and dxy + dx²−y² − (dxz + dyz)/2 − dz² is −0.02, with z along the axis of Vzz; Mn2's d orbitals hold 4.97 electrons, and dxy + dx²−y² − (dxz + dyz)/2 − dz² is −0.02, with z along the axis of Vzz. These counts move charge from anions to cations, so they compare only between sites with like neighbours, and to about 0.03 electron. A positive imbalance makes Vzz more positive, but uneven p orbitals, which aren't counted, often outweigh it.", "At Cr1, Cr2, Cr3, Cr4, O1, O2, O3, O4, O5, O6, O7, O8, O9, O10, O11 and O12, a coarser mesh of k-points may change the gradient by up to a quarter, or by 0.04 × 10²¹ V/m² where it is small.", "Where the asymmetry is near 1, Vzz's sign and axis say little.", "The remaining notes are on the crystal's structure and ground state.", "The electrons with a U may settle in several states, and this is the lowest that a search found in this cell.", "The crystal comes out as a metal with its U, which suits insulators: a U favours moments, and an order of charges or orbitals that would open a gap can be missed."]}, "run_times": {"this_property": ["r²SCAN+U single point with electric field gradients, 2 runs (24 atoms, spin-polarised): 2.7 min (360 k-points) and 5.6 min (768 k-points) on 16 vCPUs (AMD EPYC).", "r²SCAN+U single point (24 atoms, 384 k-points, spin-polarised): 2.8 min on 16 vCPUs (AMD EPYC).", "Together these used 3.0 vCPU-hours."]}}